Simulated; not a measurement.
{"step": "NH3* → NH2* + H*", "face": "Ru(10-15)", "about": "Part of a network of reactions for the thermal atomic layer deposition of Ru on itself. The slab was cut from the crystal at rev-vdW-DF2's lattice (a = 2.711, c = 4.276 Å), and is 7.2 Å thick, with its lowest 50% of atoms held. It has narrow (0001) terraces, between steps of both close-packed sorts. In rev-vdW-DF2's tests of this slab with Cl, CO and an adatom, a finer k-mesh than the energies' moved an energy of adsorption by up to 0.01 eV (0.6%), a wider cell (where the site was the same) by 0.01 eV (0.6%), and more held layers by 0.13 eV (7.0%), where the percentages are of those energies' mean size.", "method": "Plane-wave PAW DFT in our DFT code. rev-vdW-DF2 made the structures and vibrations, from starts that learned potentials proposed, and r²SCAN+rVV10, optB88-vdW and RPBE are single points on those structures. optB88-vdW is close kin to rev-vdW-DF2, so their agreement shows little, and RPBE has no dispersion, so it binds large fragments too weakly. A star marks what is adsorbed. Each fragment is alone in its cell on a clean face, where a film that grows is crowded and rough. Energies are electronic, with no zero-point energy unless they say so. The slab is Ru80, with its lowest 40 atoms held, in a cell of 1.35 nm² by 22.5 Å, with a dipole correction. Its k-mesh is 2×2 shifted for structures and 3×3 for energies, which are extrapolated from a Gaussian smearing of 0.2 eV. Each energy had a search for lower electronic states. rev-vdW-DF2's also tested for a magnet, and the other methods have spin only where it found one. Wavenumbers are with the slab held still, so by the reduced mass the stretch of a bond to one of its atoms is too low, by up to about half where that atom is much the lighter. Reactants and products are each at their lowest found, and apart, from runs that aren't among those timed here. Free molecules and solids were relaxed in rev-vdW-DF2 too, in cells and meshes of their own, and each method has one cutoff for them and the slab. Atoms count as bonded within 1.22 times the sum of their covalent radii plus 0.1 Å, and hollows of different stacking aren't told apart.", "search": "The learned potential PET-MAD began 18 scans and 40 guesses with the bonds half made, and refined the lowest, which it also tried at 24 other places. Another learned potential climbed from 32 copies of the lowest tops. DFT tried 3 of the lowest paths, and a lower one may exist. Moves between sites and conformers are taken to be faster than the step. One calculator jumped between all these structures, which is the likely cause of any warning on its trajectory's energy.", "known_errors": ["Against 15 barriers of small molecules on Ru, Rh, Ir and NiAl, derived from measurements (three are those of functionals that match molecular beams, one of them RPBE), the mean absolute error was 0.41 eV (46% of the mean size) in rev-vdW-DF2, 0.50 (55%) in r²SCAN+rVV10, 0.35 (39%) in optB88-vdW and 0.16 (18%) in RPBE. On average rev-vdW-DF2 put the 7 from the gas 0.56 eV (77%) too low, the 5 splittings on the surface 0.29 eV (31%) too low and the 3 recombinations 0.28 eV (22%) too high. In rev-vdW-DF2, 29 differences between them of over 0.2 eV (0.87 on average) were 58% off, and 86% had the right sign. So rev-vdW-DF2 missed our pass mark (0.2 eV and 25%, with differences under 50% off and 85% right in sign). RPBE met it. Trends between faces are barely tested. No measured case had a halogen, a precursor or a large ligand, or was on Mo or a silicide.", "A random 162 steps were searched again on PET-MAD alone, about three times as hard and from another seed. In rev-vdW-DF2 its top was over 0.1 eV lower (about 14% of a typical barrier) in 24, and that much higher in 11. Only 10 of the lower ones were converged saddles that lead to the products, and those were at most 0.5 eV lower.", "As a test of the program alone, VASP made r²SCAN+rVV10 single points on the same structures for 1099 steps of smaller fragments without spin. Its barriers differed from our DFT code's by a mean 0.004 eV (0.6% of their mean size), and by at most 0.03."], "outcome": "The top is a saddle that was converged on DFT's forces, with a negative curvature along its mode. DFT relaxations from its two sides gave the structures before and after it. Those could stop at 0.05 eV/Å, so either may be a shelf and no true minimum.", "top_above_the_reactants_eV": {"rev-vdW-DF2": 0.84, "r²SCAN+rVV10": 0.86, "optB88-vdW": 0.89, "RPBE": 0.94, "range": "0.10 eV, 11% of their mean size (0.05 eV without RPBE)"}, "top_above_the_free_molecule_eV": {"rev-vdW-DF2": -0.5, "r²SCAN+rVV10": -0.62, "optB88-vdW": -0.45, "RPBE": 0.09, "range": "0.71 eV, 171% of their mean size (0.17 eV without RPBE)", "signs": "differ, but only by RPBE's"}, "reaction_energy_eV": {"rev-vdW-DF2": -0.58, "r²SCAN+rVV10": -0.64, "optB88-vdW": -0.56, "RPBE": -0.51, "range": "0.13 eV, 23% of their mean size (0.08 eV without RPBE)", "signs": "agree"}, "rates": {"about": "By transition-state theory, at kT/h over the highest in free energy of the top and the two sides, with no tunnelling, diffusion or count of equivalent paths. Where two fragments meet, a constant is per site, and is to be multiplied by both coverages. The adsorbate's atoms vibrate harmonically on a rigid slab, with imaginary modes and those under 50 cm⁻¹ raised to that, which understates the entropy of what is loosely bound.", "°C": [200, 300, 400], "forward": {"rev-vdW-DF2_zero_point_change_to_the_top_eV": -0.17, "rev-vdW-DF2_prefactor_over_the_top_at_300_°C_per_s": "1.2e+12", "log10_rate_constant_per_s": {"rev-vdW-DF2": [4.9, 6.2, 7.1], "r²SCAN+rVV10": [4.7, 6.0, 6.9], "optB88-vdW": [4.4, 5.8, 6.7], "RPBE": [3.9, 5.3, 6.4], "range": [1.0, 0.9, 0.7], "range_without_RPBE": [0.5, 0.4, 0.4]}}, "backward": {"rev-vdW-DF2_zero_point_change_to_the_top_eV": -0.02, "rev-vdW-DF2_prefactor_over_the_top_at_300_°C_per_s": "1.2e+13", "log10_rate_constant_per_s": {"rev-vdW-DF2": [-1.9, 0.7, 2.6], "r²SCAN+rVV10": [-2.8, 0.0, 2.0], "optB88-vdW": [-2.2, 0.5, 2.4], "RPBE": [-2.2, 0.5, 2.4], "range": [0.9, 0.7, 0.6], "range_without_RPBE": [0.9, 0.7, 0.6]}}, "from_the_gas": {"about": "Of an ideal gas that is trapped at every collision, and then either leaves or takes this step, on 15 sites a nm².", "collisions_per_site_and_s_at_10_Pa": [20000.0, 18000.0, 16000.0], "log10_chance_per_collision": {"rev-vdW-DF2": [0.0, 0.0, 0.0], "r²SCAN+rVV10": [0.0, 0.0, 0.0], "optB88-vdW": [0.0, 0.0, 0.0], "RPBE": [-3.2, -3.1, -3.0], "range": [3.2, 3.1, 3.0], "range_without_RPBE": [0.0, 0.0, 0.0]}}}, "in_rev-vdW-DF2": {"apart": {"NH3*": "N to 1 Ru", "H*": "H to 2 Ru", "NH2*": "N to 2 Ru"}, "along_the_path": {"before": {"eV_against_the_top_on_the_structures_mesh": -0.85, "parting_N1–H3_Å": 1.02, "bonded": "N to 1 Ru"}, "top": {"eV_against_the_top_on_the_structures_mesh": 0.0, "parting_N1–H3_Å": 1.43, "bonded": "N to 2 Ru; H to 1 Ru"}, "after": {"eV_against_the_top_on_the_structures_mesh": -1.35, "parting_N1–H3_Å": 2.83, "bonded": "N to 2 Ru; H to 2 Ru"}}, "at_the_top": {"bonds_to_the_slab_Å": {"N1–Ru(s)": [2.13, 2.27], "H3–Ru(s)": [1.71]}, "own_bonds_Å": {"N1–H2": 1.03, "N1–H4": 1.02}, "bader_charge_e": -0.13, "bader_charges_e": {"N1": -1.0, "H2": 0.39, "H3": 0.08, "H4": 0.39}, "work_function_eV": {"clean": 4.87, "with_it": 4.44}, "d_band_centre_of_the_bonded_atoms_when_clean_eV": -1.32, "largest_move_of_a_slab_atom_Å": 0.06, "wavenumbers_cm-1": "1167i 78 225 339 439 579 895 990 1472 1668 3334 3430", "structure_Å": "N1 0.00 0.00 1.55; H2 -0.94 -0.28 1.84; H3 -0.36 1.38 1.44; H4 0.62 0.03 2.37; Ru(s) 0.36 1.52 -0.11; Ru(s) 0.66 -1.16 -0.11"}}, "notes": ["No barrier was sought between the gas and its adsorbed state."], "run_times": ["a search for a fragment's poses with the learned potential PET-MAD (84 atoms): 68 s on 16 vCPUs (AMD EPYC).", "a search for a step's saddles with the learned potential PET-MAD (84 atoms): 1,104 s on 16 vCPUs (AMD EPYC).", "rev-vdW-DF2 search for a saddle and its ends in our DFT code, with the learned potential PET-MAD choosing the steps (84 atoms): 893 s on 16 vCPUs (AMD EPYC).", "rev-vdW-DF2 relaxation of a slab in our DFT code (80 atoms): 45 s on 16 vCPUs (AMD EPYC).", "rev-vdW-DF2 single point on a slab in our DFT code, with a search for lower electronic states, 3 runs (80 to 84 atoms): 29 to 856 s each on 16 vCPUs (AMD EPYC, Intel Xeon).", "r²SCAN+rVV10 single point on a slab in our DFT code, with a search for lower electronic states, 2 runs (80 to 84 atoms): 156 to 201 s each on 16 vCPUs (AMD EPYC).", "optB88-vdW single point on a slab in our DFT code, with a search for lower electronic states, 2 runs (80 to 84 atoms): 54 to 183 s each on 16 vCPUs (AMD EPYC, Intel Xeon).", "RPBE single point on a slab in our DFT code, with a search for lower electronic states, 2 runs (80 to 84 atoms): 37 to 69 s each on 16 vCPUs (AMD EPYC).", "searches for saddles and their ends with a learned potential, and not DFT (84 atoms): 25 s on one shared H100.", "rev-vdW-DF2 force constants of an adsorbate by finite differences in our DFT code (84 atoms): 456 s on 16 vCPUs (AMD EPYC)."]}